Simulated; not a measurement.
{"formula": "Ta6Rh5Ir", "space_group": "Immm", "property": "orbital make-up of the electronic states", "method": {"name": "r²SCAN, with Löwdin's projections of the states", "program": "our DFT code", "known_error": "In our tests on 61 crystals, our DFT code and VASP agreed within 0.05 eV on a centre and 1 point on a share nine times in ten, but another choice of orbitals often changes a share by 10 to 60% of itself, and typically moves a centre by 0.1 eV, or by 0.3 for an early metal's d and 0.7 for a metal's p."}, "notes": ["Our DFT code projects the states on free atoms' orbitals, made orthogonal by Löwdin's method, and our own script averages over energy, so counts and shares are approximate.", "A shell's centre is the mean energy of the middle 80% of its filled states, over all its element's atoms, and its marks are the means around their 10% and 90% points. Its count includes its share of the bonds, so a formally empty shell has one too.", "Energies are from the Fermi level, and states are counted down to −12 eV, or −17 for Ta 5d. A shell may have gaps between its marks, so its centre is a mean and needn't be a level. Weight in a distant band can pull a mark far out, and the centre too.", "Densities of states are of both spins, and are converged to about 5%, except beside narrow peaks and in dips. Those at the Fermi level are averaged over about 0.1 eV, so beside a steep edge they take in its tail.", "The rest of the states lies in shells that aren't named, such as most elements' outer s, or in no orbital, as between the atoms. Most metals' empty p shells aren't projected on, so their neighbours' counts and shares take in part of that weight.", "These states are calculated without spin–orbit coupling, which would split Ir 5d and Ta 5d."], "structure": {"cell": {"a": 4.041, "b": 7.663, "c": 12.125}, "sites": [["Ta", "4g", 0, 0.2503, 0], ["Ta", "8l", 0, 0.25, 0.3335], ["Rh", "2b", 0, 0.5, 0.5], ["Rh", "4i", 0, 0, 0.1665], ["Rh", "4j", 0.5, 0, 0.3323], ["Ir", "2c", 0.5, 0.5, 0]], "relaxed_in": "r²SCAN", "starting_structure": "a calculated one from the Alexandria database"}, "values": {"filled_shells": {"Ta 5d": {"electrons_per_atom": 3.9, "centre_eV": -2.7, "lower_mark_eV": -5.3, "upper_mark_eV": -0.4}, "Rh 4d": {"electrons_per_atom": 8.2, "centre_eV": -3.14, "lower_mark_eV": -5.0, "upper_mark_eV": -1.2}, "Ir 5d": {"electrons_per_atom": 7.9, "centre_eV": -3.5, "lower_mark_eV": -5.3, "upper_mark_eV": -1.3}}, "states_at_the_fermi_level_per_eV_per_atom": 0.69, "mean_states_per_eV_per_atom_in_ranges_from_the_fermi_level": {"−1.5 to 0 eV": 0.91, "−0.3 to 0 eV": 0.76, "0 to 0.3 eV": 0.69, "0 to 1.5 eV": 0.61}, "shares_at_the_fermi_level_percent": {"Ta 5d": 62, "Rh 4d": 22, "Ir 5d": 4, "the rest": 12}, "states_at_the_fermi_level_per_eV_per_atom_of_its_element": {"Ta 5d": 0.85, "Rh 4d": 0.36, "Ir 5d": 0.33}}, "ground_state": {"method": "r²SCAN", "program": "our DFT code", "energy_above_hull_meV_per_atom": 54, "magnetic_order": "none"}, "notes_on_the_results": {"notes": ["Within 1.5 eV of the Fermi level the density of states, per eV and atom and averaged over about 0.1 eV, is highest (1.06) at −0.90 eV. Within 1.5 eV of the Fermi level it is lowest (0.55) at +0.85 eV."]}, "run_times": {"this_property": ["Our DFT code, r²SCAN single point with density of states (12 atoms, 10×10×10 k-mesh, 18×18×18 k-mesh for the density of states): 4.3 min on 16 vCPUs (Intel Xeon)."]}}